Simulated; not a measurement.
{"formula": "SnGeO3", "space_group": "R-3", "property": "lattice thermal conductivity", "of": {"temperature_K": 300}, "method": {"name": "the phonons' Boltzmann equation with three-phonon, four-phonon and isotope scattering, and wave-like tunnelling between branches, on forces from r²SCAN+rVV10", "program": "The DFT code, phono3py 4.13 and FourPhonon 1.3, with our own scripts for the force constants", "known_error": "In our test of r²SCAN+rVV10 near 300 K on 14 crystals of layers or chains, and none of molecules, it was typically a factor of 1.4 from the measured value, and mostly too high."}, "notes": ["The crystal is taken as perfectly ordered, and any mixing of its elements on one kind of site, as in a solid solution, would usually lower the conductivity, and greatly if their masses differ widely.", "The conductivity is a mean over directions, for the perfect lattice as it is at 0 K, whether or not that survives to this temperature.", "The force constants were fitted to the forces in 142 randomly displaced supercells, with Born charges found by perturbation theory with r²SCAN.", "The strongest bonds set the cubic forces' share, which says little of a loosely held atom.", "The carriers' medians are weighted by the heat that each mode carries, and that of the free path needn't be the product of the other two. These medians follow whichever modes still carry the heat, so more scattering can raise them.", "Branches are counted from the lowest at each wavevector.", "The phonons' mesh has 1,089 wavevectors, and a listed mode's share of the heat is that of all its equivalent wavevectors together. The modes nearest Γ also stand for the longer waves that the mesh misses, so their shares, and those of the lowest frequencies, depend on the mesh.", "Tunnelling between branches is in the conductivity, and is left out of the shares of the heat and of the medians.", "The grains' walls are taken to scatter every phonon.", "Wavevectors q are in the reciprocal axes of the conventional cell.", "The values leave out spin–orbit coupling.", "The remaining notes are on the crystal's structure and ground state.", "The gap in r²SCAN+rVV10 is typically 20 to 30% too narrow, by our tests."], "caution": "Some of these results are doubtful; see the notes after them.", "structure": {"cell": {"a": 4.924, "c": 20.861}, "sites": [["Sn", "6c", 0, 0, 0.1055], ["Ge", "6c", 0, 0, 0.3332], ["O", "18f", 0.0005, 0.3638, 0.0499]], "relaxed_in": "r²SCAN+rVV10", "starting_structure": "a calculated one from the Open Quantum Materials Database"}, "values": {"conductivity_W_per_m_K": 21, "conductivity_by_axis_W_per_m_K": null, "isotopically_pure_conductivity_W_per_m_K": 21, "conductivity_in_100_nm_grains_W_per_m_K": 7.9, "frequency_below_which_heat_is_carried_in_100_nm_grains_cm-1": {"50%": 72, "90%": 222}, "percent_of_heat_by_the_lowest_three_branches_in_100_nm_grains": 76, "lattice_thermal_diffusivity_mm2_per_s": 9.8, "isochoric_heat_capacity_MJ_per_m3_K": 2.12, "heat_carriers": {"median_free_path_nm": 200, "median_speed_km_per_s": 3.2, "median_lifetime_ps": 57, "percent_of_heat_capacity_that_carries_half_the_heat": 0.7}, "frequency_below_which_heat_is_carried_cm-1": {"50%": 47, "90%": 112}, "percent_of_heat_by_frequency_cm-1": {"0 to 20": 9, "20 to 40": 18, "40 to 60": 38, "60 to 80": 14, "80 to 100": 6, "100 to 120": 5, "120 to 140": 1, "140 to 160": 2, "160 to 180": 1, "180 to 200": 1, "over 200": 4}, "percent_of_heat_by_branch": {"1": 20, "2": 25, "3": 45, "4": 0, "5": 1, "6": 1, "7 to 30": 7}, "modes_that_carry_the_most_heat": [{"branch": 3, "at": "q = (1/11, 0, 0)", "equivalent_wavevectors": 6, "frequency_cm-1": 44, "speed_km_per_s": 5.9, "lifetime_ps": 140, "percent_of_heat": 7.6}, {"branch": 3, "at": "q = (1/11, 0, 1/3)", "equivalent_wavevectors": 6, "frequency_cm-1": 45, "speed_km_per_s": 5.7, "lifetime_ps": 120, "percent_of_heat": 4.9}, {"branch": 3, "at": "q = (0, 1/11, 1/3)", "equivalent_wavevectors": 6, "frequency_cm-1": 44, "speed_km_per_s": 5.7, "lifetime_ps": 110, "percent_of_heat": 4.7}, {"branch": 3, "at": "q = (0, 0, 1/3)", "equivalent_wavevectors": 2, "frequency_cm-1": 12, "speed_km_per_s": 2.2, "lifetime_ps": 1800, "percent_of_heat": 3.6}, {"branch": 2, "at": "q = (1/11, 0, 0)", "equivalent_wavevectors": 6, "frequency_cm-1": 26, "speed_km_per_s": 3.6, "lifetime_ps": 140, "percent_of_heat": 3.0}, {"branch": 3, "at": "q = (1/11, 0, 2/3)", "equivalent_wavevectors": 6, "frequency_cm-1": 48, "speed_km_per_s": 5.3, "lifetime_ps": 77, "percent_of_heat": 2.1}, {"branch": 3, "at": "q = (0, 1/11, 2/3)", "equivalent_wavevectors": 6, "frequency_cm-1": 47, "speed_km_per_s": 5.2, "lifetime_ps": 78, "percent_of_heat": 2.1}, {"branch": 2, "at": "q = (0, 1/11, 1/3)", "equivalent_wavevectors": 6, "frequency_cm-1": 28, "speed_km_per_s": 3.5, "lifetime_ps": 130, "percent_of_heat": 2.0}], "heat_capacity_weighted_anharmonic_linewidth_percent_of_frequency": 1.1, "cubic_forces_at_classical_thermal_displacements_percent_of_harmonic": 14, "four_phonon_percent_of_heat_carrying_phonons_scattering": 2, "tunnelling_percent_of_conductivity": 1}, "ground_state": {"method": "r²SCAN+rVV10", "program": "dft", "energy_above_hull_meV_per_atom": 22, "magnetic_order": "none"}, "notes_on_the_results": {"notes": ["The values by direction aren't settled, since the mesh of phonons is too coarse for them.", "The conductivity would be 3% higher without four-phonon scattering, and 7% lower in the relaxation-time approximation.", "Our own correction for the longest sound waves, which phono3py's mesh samples poorly, gives 13% of the conductivity.", "Tunnelling isn't calculated again for the mean values without four-phonon scattering, with one isotope of each element and in grains, but is held at 0.28 W/(m K).", "By the fitted force constants, the lowest optical mode at Γ is 119 cm⁻¹, moving the atoms mostly perpendicular to c, with 98% of its kinetic energy on Sn; and the lowest mode of the waves that double the cell, at q = (0, 0, 3/2), is 28 cm⁻¹, moving the atoms mostly perpendicular to c, with 48% of its kinetic energy on Sn, 32% on Ge and 21% on O. Under 40 cm⁻¹ the fit can be off by tens of cm⁻¹, and can hide a weak instability.", "A separate calculation of its harmonic spectrum, by frozen waves, found no imaginary mode at its own wavevectors.", "The remaining notes are on the crystal's structure and ground state.", "Only estimates put some other structures of this formula higher, so one may still be lower. They rest partly on a stored DFT result in the DFT code's r²SCAN, shifted by a fit to the scale of the DFT code's r²SCAN+rVV10, and partly on structures that a learned potential relaxed, and DFT didn't."]}, "run_times": {"this_property": ["Drawing of randomly displaced supercells: 2 s on 4 vCPUs (Intel Xeon).", "r²SCAN+rVV10 single point, 73 runs: from 6 s (30 atoms, 6 k-points) to 35 s (50 atoms, 12 k-points) on 4 vCPUs, summing to 20 min.", "r²SCAN+rVV10 single point, 73 runs: from 5 s (40 atoms, 2×2×2 k-mesh) to 31 s (50 atoms, 6 k-points) on 16 vCPUs, summing to 12 min.", "r²SCAN DFPT permittivity and Born charges with their ground state (10 atoms, 81 k-points, further k-points of its own for the field's response): 12 s on 16 vCPUs (AMD EPYC).", "phono3py and FourPhonon, phonon Boltzmann transport with three-phonon scattering and randomly sampled four-phonon processes, after a fit of force constants to given forces (10 atoms, 1,089 three-phonon q-points): 4.4 min on 16 vCPUs (Intel Xeon).", "Together these used 5.7 vCPU-hours."]}}